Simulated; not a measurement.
{"formula": "C7H4CuNS2", "space_group": "I-4", "property": "refractive index and optical absorption", "method": {"name": "r²SCAN+rVV10 by independent particles, moved to HSE06's gap, without excitons, local fields, phonons or spin–orbit coupling", "program": "dft", "known_error": "In our tests on three crystals of molecules or rare-gas atoms the refractive index was 6 to 9% too high, partly because their relaxed cells are denser than the measured ones."}, "notes": ["Local fields, which are strong in a molecule or a molecular ion, would lower the index most along its bonds, and can halve the birefringence.", "The onsets rest on HSE06's gap, which is too narrow in such crystals, and leave out excitons, which lower a real edge and so take back much of that error, or reverse it. In our two tests, that gap lay 0.3 and 0.4 eV above the measured edge of absorption.", "Coordinates of k are in the reciprocal axes of the conventional cell.", "The remaining notes are on the crystal's structure and ground state.", "r²SCAN+rVV10 puts Cu's and Ag's filled d levels too high, so such a compound's gap is typically 0.6 to 1.1 eV too narrow, and can close."], "structure": {"cell": {"a": 10.546, "c": 13.413}, "sites": [["N", "8g", 0.0695, 0.1322, 0.3226], ["H", "8g", 0.0334, 0.3625, 0.979], ["H", "8g", 0.1166, 0.7006, 0.2733], ["H", "8g", 0.1258, 0.5908, 0.1086], ["H", "8g", 0.2006, 0.2022, 0.0072], ["Cu", "8g", 0.0362, 0.865, 0.4444], ["C", "8g", 0.0369, 0.3121, 0.0493], ["C", "8g", 0.0491, 0.7215, 0.2146], ["C", "8g", 0.0531, 0.6611, 0.1231], ["C", "8g", 0.0479, 0.1917, 0.2325], ["C", "8g", 0.0592, 0.8291, 0.6805], ["C", "8g", 0.1321, 0.2232, 0.065], ["C", "8g", 0.1373, 0.1636, 0.1576], ["S", "8g", 0.0342, 0.2247, 0.5827], ["S", "8g", 0.0575, 0.7519, 0.795]], "relaxed_in": "r²SCAN+rVV10", "starting_structure": "a measured one from the Crystallography Open Database"}, "values": {"refractive_index_at_long_wavelengths": 2.02, "electronic_permittivity": 4.09, "refractive_index_at_589_nm": 2.13, "refractive_index_at_589_nm_by_polarisation": {"across c": 2.04, "along c": 2.28}, "birefringence_at_long_wavelengths": 0.198, "birefringence_at_589_nm": 0.243, "abbe_number": 12, "onset_of_direct_absorption_at_1_per_μm_eV": 3.28, "onset_above_band_gap_eV": 0.03, "onset_of_direct_absorption_at_10_per_μm_eV": 3.33, "direct_absorption_at_589_nm_per_μm": 0, "efficiency_of_an_ideal_solar_cell_0.5_μm_thick_by_direct_absorption_percent": 2.3}, "ground_state": {"method": "r²SCAN+rVV10", "program": "dft", "energy_above_hull_meV_per_atom": 215, "magnetic_order": "none"}, "notes_on_the_results": {"notes": ["Every transition is moved up by 1.03 eV, which makes the least direct gap 3.28 eV, as in HSE06. The band gap in HSE06 is 3.26 eV, and without phonons nothing is absorbed between the two.", "The transition across r²SCAN+rVV10's least direct gap, at the zone-boundary point k = (0.5, 0.5, 0), is weak: its Kane energy 2|p|²/m is 0.06 eV, as a mean over polarisations (0.10 across c and 0.00 along c). The first transition at that point whose mean Kane energy is 1 eV or more lies 1.85 eV higher. But absorption is strong just above that gap, so the transition across the least direct gap doesn't describe the edge.", "Up to 10 eV, the mean ε₂, smoothed by 0.1 eV, has 5 peaks, of which the lowest in energy and the most prominent are 2.3 at 3.8 eV, 4.5 at 4.3 eV, 5.5 at 5.2 eV and 4.2 at 5.9 eV.", "The remaining notes are on the crystal's structure and ground state.", "Its volume ends 6% smaller than in the measured structure from which it began. The calculation leaves out thermal and zero-point expansion."]}, "run_times": {"this_property": ["HSE06 single point with band energies (60 atoms, 16 k-points, bands at 3 k-points): 82 s on 32 vCPUs (Intel Xeon).", "r²SCAN+rVV10 single point with independent-particle optics (60 atoms, 3×3×3 k-mesh, 302 bands, k·p interpolation between the k-points): 30 s on 16 vCPUs (AMD EPYC).", "r²SCAN+rVV10 single point with independent-particle optics (60 atoms, 3×3×3 k-mesh, 1 k-point for the optics, 82 empty bands): 57 s on 16 vCPUs (Intel Xeon).", "Together these used 67 vCPU-minutes."]}}